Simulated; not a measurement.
{"formula": "SrLaPd", "space_group": "Cmcm", "property": "relaxed structure and formation energy", "method": {"name": "r²SCAN+rVV10", "program": "dft"}, "notes": ["A learned potential took the relaxation's first steps, and DFT finished it. No distortion of lower symmetry was looked for, except any that an order of spins or orbitals brings, so the crystal may be unstable against one.", "The hull is built from a list of measured and predicted phases of these elements, in the same method. Most of those were relaxed by a learned potential and then loosely by DFT, which in a few left the potential's cell as it was.", "In our tests the cohesive energies of 22 transition metals missed by 0.4 eV per atom on average, and a compound carries its elements' errors in proportion.", "The states at the Fermi level are averaged over about 0.1 eV.", "Our list of phases has no other structure of this formula, so none was compared."], "values": {"formation_energy_eV_per_atom": -0.504, "energy_above_hull_meV_per_atom": 44, "cohesive_energy_eV_per_atom": 4.04, "band_gap_eV": 0.0, "states_at_fermi_level_per_eV_per_atom": 0.91, "unenhanced_sommerfeld_coefficient_mJ_per_K2_per_mol_of_atoms": 2.15, "density_g_per_cm3": 5.34, "volume_Å3_per_atom": 34.48, "magnetic_order": "none", "dimensions_of_bonding": 3, "is_polar": false, "nearest_neighbours_Å": {"Pd–Pd": 2.98, "La–Pd": 3.01, "Sr–Pd": 3.3}, "neighbours": {"Sr": "1 Pd at 3.30 Å, 8 Sr (2 at 4.05, 4 at 4.28 and 2 at 4.36 Å) and 4 La at 4.09 Å", "La": "6 Pd (4 at 3.01 and 2 at 3.24 Å), 4 La (2 at 3.72 and 2 at 4.05 Å) and 4 Sr at 4.09 Å", "Pd": "2 Pd at 2.98 Å, 6 La (4 at 3.01 and 2 at 3.24 Å) and 1 Sr at 3.30 Å"}, "lowest_mixture_of_other_formulas": [{"formula": "LaPd", "space_group": "Cmcm", "share_of_atoms": 0.667, "formation_energy_eV_per_atom": -0.822, "structure_is_from": "the Materials Project"}, {"formula": "Sr", "share_of_atoms": 0.333}], "energy_above_that_mixture_meV_per_atom": 44}, "structure": {"cell": {"a": 4.049, "b": 23.441, "c": 4.36}, "sites": [["Sr", "4c", 0, 0.1843, 0.25], ["La", "4c", 0, 0.4357, 0.25], ["Pd", "4c", 0, 0.0435, 0.25]], "relaxed_in": "r²SCAN+rVV10", "before_relaxation": {"source": "a calculated one from the Alexandria database", "space_group": "Cmcm", "cell": {"a": 4.067, "b": 23.23, "c": 4.447}, "sites": [["Sr", "4c", 0, 0.1848, 0.25], ["La", "4c", 0, 0.4352, 0.25], ["Pd", "4c", 0, 0.0438, 0.25]]}}, "notes_on_the_results": {"notes": ["The formation energy is relative to fcc Sr (ferromagnetic in r²SCAN+rVV10, unlike the real metal; the moments lower that metal by about 8 meV per Sr atom), double hcp La and fcc Pd (ferromagnetic in r²SCAN+rVV10, unlike the real metal; the moments lower that metal by about 10 meV per Pd atom).", "The relaxed crystal is itself among the listed phases, one from Alexandria.", "No lower state came from starting with parallel or opposed spins."], "on_the_method": {"known_error": "On compounds with a large volume per atom in our tests, it missed measured formation enthalpies by 0.06 eV per atom and volumes by 1.7% on average. Its competing phases and elements may have used any of our builds. Put on one zero, their energies agreed within 0.13 meV per atom in nine of ten, but about one magnetic run in fifty ended in another state."}}, "run_times": {"relaxation_and_ground_state": ["The learned potential PET-MAD, first guess at the structure, which DFT may not use (6 atoms): 14 s on 4 vCPUs (AMD EPYC).", "r²SCAN+rVV10 single point, 11 runs (6 atoms): from 11 s (160 k-points, light settings) to 58 s (160 k-points, spin-polarised, light settings) on 4 vCPUs (AMD EPYC), summing to 4.5 min.", "r²SCAN+rVV10 single point, 6 runs (12 atoms, spin-polarised, light settings): from 8 s (80 k-points) to 29 s (144 k-points) on 16 vCPUs (AMD EPYC), summing to 1.8 min.", "r²SCAN+rVV10 relaxation (6 atoms, 243 k-points, 6 steps): 14 s on 16 vCPUs (AMD EPYC).", "r²SCAN+rVV10 single point with band energies (6 atoms, 240 k-points, bands at 254 k-points): 14 s on 16 vCPUs (AMD EPYC).", "Together these used 56 vCPU-minutes."]}}